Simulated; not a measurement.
{"series": "dissociative adsorption, as the reaction changes (crystal: Ge; face: (001)-2×1; cover of the other sites: H; at the two atoms of one dimer (bare Ge and bare P))", "what_changes": "the reaction", "about": "These values are gathered from the members' own records, and the series may have further members that aren't given here. A pair of members is compared in the methods that have both. The methods disagree on it if two put it in opposite orders, each by more than any stated margin, and it's otherwise too close to tell if one is within that margin. Signs are counted likewise. A percentage is null where the mean size is within the margin. Agreement between methods doesn't show that they're right.", "quantities": [{"quantity": "the barrier from the lowest earlier minimum on the surface to the saddle, in eV", "methods_and_checks": [{"for": ["B₂H₆(g) → BH₃* + BH₃(g)"], "about": "Plane-wave PAW DFT on slabs in the DFT code, with no zero-point terms. A learned potential proposed the structures, r²SCAN+rVV10 converged them, and any other method is a single point on those. This sort of step missed our check against measurements. Against 3 measured activation energies of hydrides' and HCl's sticking on Si(001) and Ge(001), with zero-point terms added and the lowest of our mechanisms for each, r²SCAN+rVV10 was off by 0.33 eV on average (98% of their mean size), and too low in each. On the same structures the error was 0.26 eV (77%) in HSE06-D3(BJ), 0.21 eV (62%) in rev-vdW-DF2, 0.19 eV (57%) in RPBE. An apparent activation energy of sticking is only a rough measure of the saddle's energy from the gas. RPBE has no dispersion term, so can put a state that dispersion binds, as it does a large adsorbed molecule, far too high. The methods' agreement is therefore also counted without it."}, {"for": ["Ge₂H₆(g) → GeH₃* + GeH₃*", "SiHCl₃(g) → SiHCl₂* + Cl*", "SiH₂Cl₂(g) → SiH₂Cl* + Cl*", "Si₂H₆(g) → SiH₃* + SiH₃*"], "about": "Plane-wave PAW DFT on slabs in the DFT code, with no zero-point terms. A learned potential proposed the structures, r²SCAN+rVV10 converged them, and any other method is a single point on those. This sort of step missed our check against measurements. Against 3 measured activation energies of hydrides' and HCl's sticking on Si(001) and Ge(001), with zero-point terms added and the lowest of our mechanisms for each, r²SCAN+rVV10 was off by 0.33 eV on average (98% of their mean size), and too low in each. On the same structures the error was 0.26 eV (77%) in HSE06-D3(BJ), 0.21 eV (62%) in rev-vdW-DF2, 0.19 eV (57%) in RPBE. An apparent activation energy of sticking is only a rough measure of the saddle's energy from the gas. RPBE has no dispersion term, so can put a state that dispersion binds, as it does a large adsorbed molecule, far too high. The methods' agreement is therefore also counted without it. A value “on a cluster” is a hybrid's on the slab, corrected to the named method on a cluster that is cut from it, and so isn't independent of that hybrid's."}], "members": [{"member": "B₂H₆(g) → BH₃* + BH₃(g)", "note": "The path rises with no saddle."}, {"member": "Ge₂H₆(g) → GeH₃* + GeH₃*", "r²SCAN+rVV10": 0.67, "HSE06-D3(BJ)": 0.71, "rev-vdW-DF2": 0.66, "RPBE": 0.75, "ωB97M-V on a cluster": 0.86}, {"member": "SiHCl₃(g) → SiHCl₂* + Cl*", "note": "Its value was withheld."}, {"member": "SiH₂Cl₂(g) → SiH₂Cl* + Cl*", "r²SCAN+rVV10": 0.42, "HSE06-D3(BJ)": 0.39, "rev-vdW-DF2": 0.42, "RPBE": 0.64, "ωB97M-V on a cluster": 0.53}, {"member": "Si₂H₆(g) → SiH₃* + SiH₃*", "r²SCAN+rVV10": 0.65, "HSE06-D3(BJ)": 0.68, "rev-vdW-DF2": 0.7, "RPBE": 0.67, "ωB97M-V on a cluster": 0.83}], "agreement": {"margin": 0.03, "all methods but RPBE and ωB97M-V on a cluster": {"on_each_member's_sign": {"agree": 3, "disagree": 0}, "on_each_pair's_order": {"agree": 2, "disagree": 0, "too_close_to_tell": 1}}, "all methods": {"on_each_member's_sign": {"agree": 3, "disagree": 0}, "on_each_pair's_order": {"agree": 1, "disagree": 1, "too_close_to_tell": 1}}, "HSE06-D3(BJ) against r²SCAN+rVV10": {"on_each_member's_sign": {"agree": 3, "disagree": 0}, "on_each_pair's_order": {"agree": 2, "disagree": 0, "too_close_to_tell": 1}, "mean_difference": 0.0133, "mean_absolute_difference_as_percent_of_the_mean_size": 5.7, "mean_absolute_difference_in_changes_between_members_as_percent_of_their_mean_size": 28.0}, "rev-vdW-DF2 against r²SCAN+rVV10": {"on_each_member's_sign": {"agree": 3, "disagree": 0}, "on_each_pair's_order": {"agree": 2, "disagree": 0, "too_close_to_tell": 1}, "mean_difference": 0.0133, "mean_absolute_difference_as_percent_of_the_mean_size": 3.4, "mean_absolute_difference_in_changes_between_members_as_percent_of_their_mean_size": 24.0}, "RPBE against r²SCAN+rVV10": {"on_each_member's_sign": {"agree": 3, "disagree": 0}, "on_each_pair's_order": {"agree": 1, "disagree": 0, "too_close_to_tell": 2}, "mean_difference": 0.107, "mean_absolute_difference_as_percent_of_the_mean_size": 18.4, "mean_absolute_difference_in_changes_between_members_as_percent_of_their_mean_size": 80.0}, "ωB97M-V on a cluster against r²SCAN+rVV10": {"on_each_member's_sign": {"agree": 3, "disagree": 0}, "on_each_pair's_order": {"agree": 2, "disagree": 0, "too_close_to_tell": 1}, "mean_difference": 0.16, "mean_absolute_difference_as_percent_of_the_mean_size": 27.6, "mean_absolute_difference_in_changes_between_members_as_percent_of_their_mean_size": 32.0}}}, {"quantity": "the largest rise on the whole way from the reactants to the products, any desorption included, in eV", "methods_and_checks": [{"for": ["B₂H₆(g) → BH₃* + BH₃(g)"], "about": "Plane-wave PAW DFT on slabs in the DFT code, with no zero-point terms. A learned potential proposed the structures, r²SCAN+rVV10 converged them, and any other method is a single point on those. This sort of step missed our check against measurements. Against 3 measured activation energies of hydrides' and HCl's sticking on Si(001) and Ge(001), with zero-point terms added and the lowest of our mechanisms for each, r²SCAN+rVV10 was off by 0.33 eV on average (98% of their mean size), and too low in each. On the same structures the error was 0.26 eV (77%) in HSE06-D3(BJ), 0.21 eV (62%) in rev-vdW-DF2, 0.19 eV (57%) in RPBE. An apparent activation energy of sticking is only a rough measure of the saddle's energy from the gas. RPBE has no dispersion term, so can put a state that dispersion binds, as it does a large adsorbed molecule, far too high. The methods' agreement is therefore also counted without it."}, {"for": ["Ge₂H₆(g) → GeH₃* + GeH₃*", "SiHCl₃(g) → SiHCl₂* + Cl*", "SiH₂Cl₂(g) → SiH₂Cl* + Cl*", "Si₂H₆(g) → SiH₃* + SiH₃*"], "about": "Plane-wave PAW DFT on slabs in the DFT code, with no zero-point terms. A learned potential proposed the structures, r²SCAN+rVV10 converged them, and any other method is a single point on those. This sort of step missed our check against measurements. Against 3 measured activation energies of hydrides' and HCl's sticking on Si(001) and Ge(001), with zero-point terms added and the lowest of our mechanisms for each, r²SCAN+rVV10 was off by 0.33 eV on average (98% of their mean size), and too low in each. On the same structures the error was 0.26 eV (77%) in HSE06-D3(BJ), 0.21 eV (62%) in rev-vdW-DF2, 0.19 eV (57%) in RPBE. An apparent activation energy of sticking is only a rough measure of the saddle's energy from the gas. RPBE has no dispersion term, so can put a state that dispersion binds, as it does a large adsorbed molecule, far too high. The methods' agreement is therefore also counted without it. A value “on a cluster” is a hybrid's on the slab, corrected to the named method on a cluster that is cut from it, and so isn't independent of that hybrid's."}], "members": [{"member": "B₂H₆(g) → BH₃* + BH₃(g)", "note": "Its value was withheld."}, {"member": "Ge₂H₆(g) → GeH₃* + GeH₃*", "r²SCAN+rVV10": 0.67, "HSE06-D3(BJ)": 0.71, "rev-vdW-DF2": 0.66, "RPBE": 1.0, "ωB97M-V on a cluster": 0.86}, {"member": "SiHCl₃(g) → SiHCl₂* + Cl*", "note": "Its value was withheld."}, {"member": "SiH₂Cl₂(g) → SiH₂Cl* + Cl*", "r²SCAN+rVV10": 0.42, "HSE06-D3(BJ)": 0.39, "rev-vdW-DF2": 0.42, "RPBE": 0.9, "ωB97M-V on a cluster": 0.53}, {"member": "Si₂H₆(g) → SiH₃* + SiH₃*", "r²SCAN+rVV10": 0.65, "HSE06-D3(BJ)": 0.68, "rev-vdW-DF2": 0.7, "RPBE": 0.95, "ωB97M-V on a cluster": 0.83}], "agreement": {"margin": 0.03, "all methods but RPBE and ωB97M-V on a cluster": {"on_each_member's_sign": {"agree": 3, "disagree": 0}, "on_each_pair's_order": {"agree": 2, "disagree": 0, "too_close_to_tell": 1}}, "all methods": {"on_each_member's_sign": {"agree": 3, "disagree": 0}, "on_each_pair's_order": {"agree": 2, "disagree": 1}}, "HSE06-D3(BJ) against r²SCAN+rVV10": {"on_each_member's_sign": {"agree": 3, "disagree": 0}, "on_each_pair's_order": {"agree": 2, "disagree": 0, "too_close_to_tell": 1}, "mean_difference": 0.0133, "mean_absolute_difference_as_percent_of_the_mean_size": 5.7, "mean_absolute_difference_in_changes_between_members_as_percent_of_their_mean_size": 28.0}, "rev-vdW-DF2 against r²SCAN+rVV10": {"on_each_member's_sign": {"agree": 3, "disagree": 0}, "on_each_pair's_order": {"agree": 2, "disagree": 0, "too_close_to_tell": 1}, "mean_difference": 0.0133, "mean_absolute_difference_as_percent_of_the_mean_size": 3.4, "mean_absolute_difference_in_changes_between_members_as_percent_of_their_mean_size": 24.0}, "RPBE against r²SCAN+rVV10": {"on_each_member's_sign": {"agree": 3, "disagree": 0}, "on_each_pair's_order": {"agree": 2, "disagree": 0, "too_close_to_tell": 1}, "mean_difference": 0.37, "mean_absolute_difference_as_percent_of_the_mean_size": 63.8, "mean_absolute_difference_in_changes_between_members_as_percent_of_their_mean_size": 72.0}, "ωB97M-V on a cluster against r²SCAN+rVV10": {"on_each_member's_sign": {"agree": 3, "disagree": 0}, "on_each_pair's_order": {"agree": 2, "disagree": 0, "too_close_to_tell": 1}, "mean_difference": 0.16, "mean_absolute_difference_as_percent_of_the_mean_size": 27.6, "mean_absolute_difference_in_changes_between_members_as_percent_of_their_mean_size": 32.0}}}, {"quantity": "the saddle's energy from the gas, in eV", "methods_and_checks": [{"for": ["B₂H₆(g) → BH₃* + BH₃(g)"], "about": "Plane-wave PAW DFT on slabs in the DFT code, with no zero-point terms. A learned potential proposed the structures, r²SCAN+rVV10 converged them, and any other method is a single point on those. This sort of step missed our check against measurements. Against 3 measured activation energies of hydrides' and HCl's sticking on Si(001) and Ge(001), with zero-point terms added and the lowest of our mechanisms for each, r²SCAN+rVV10 was off by 0.33 eV on average (98% of their mean size), and too low in each. On the same structures the error was 0.26 eV (77%) in HSE06-D3(BJ), 0.21 eV (62%) in rev-vdW-DF2, 0.19 eV (57%) in RPBE. An apparent activation energy of sticking is only a rough measure of the saddle's energy from the gas. RPBE has no dispersion term, so can put a state that dispersion binds, as it does a large adsorbed molecule, far too high. The methods' agreement is therefore also counted without it."}, {"for": ["Ge₂H₆(g) → GeH₃* + GeH₃*", "SiHCl₃(g) → SiHCl₂* + Cl*", "SiH₂Cl₂(g) → SiH₂Cl* + Cl*", "Si₂H₆(g) → SiH₃* + SiH₃*"], "about": "Plane-wave PAW DFT on slabs in the DFT code, with no zero-point terms. A learned potential proposed the structures, r²SCAN+rVV10 converged them, and any other method is a single point on those. This sort of step missed our check against measurements. Against 3 measured activation energies of hydrides' and HCl's sticking on Si(001) and Ge(001), with zero-point terms added and the lowest of our mechanisms for each, r²SCAN+rVV10 was off by 0.33 eV on average (98% of their mean size), and too low in each. On the same structures the error was 0.26 eV (77%) in HSE06-D3(BJ), 0.21 eV (62%) in rev-vdW-DF2, 0.19 eV (57%) in RPBE. An apparent activation energy of sticking is only a rough measure of the saddle's energy from the gas. RPBE has no dispersion term, so can put a state that dispersion binds, as it does a large adsorbed molecule, far too high. The methods' agreement is therefore also counted without it. A value “on a cluster” is a hybrid's on the slab, corrected to the named method on a cluster that is cut from it, and so isn't independent of that hybrid's."}], "members": [{"member": "B₂H₆(g) → BH₃* + BH₃(g)", "note": "The path rises with no saddle."}, {"member": "Ge₂H₆(g) → GeH₃* + GeH₃*", "r²SCAN+rVV10": 0.33, "HSE06-D3(BJ)": 0.19, "rev-vdW-DF2": 0.35, "RPBE": 1.0, "ωB97M-V on a cluster": 0.39}, {"member": "SiHCl₃(g) → SiHCl₂* + Cl*", "note": "Its value was withheld."}, {"member": "SiH₂Cl₂(g) → SiH₂Cl* + Cl*", "r²SCAN+rVV10": 0.03, "HSE06-D3(BJ)": -0.18, "rev-vdW-DF2": 0.07, "RPBE": 0.9, "ωB97M-V on a cluster": 0.01}, {"member": "Si₂H₆(g) → SiH₃* + SiH₃*", "r²SCAN+rVV10": 0.29, "HSE06-D3(BJ)": 0.14, "rev-vdW-DF2": 0.36, "RPBE": 0.95, "ωB97M-V on a cluster": 0.36}], "agreement": {"margin": 0.03, "all methods but RPBE and ωB97M-V on a cluster": {"on_each_member's_sign": {"agree": 2, "disagree": 1}, "on_each_pair's_order": {"agree": 2, "disagree": 0, "too_close_to_tell": 1}}, "all methods": {"on_each_member's_sign": {"agree": 2, "disagree": 1}, "on_each_pair's_order": {"agree": 2, "disagree": 0, "too_close_to_tell": 1}}, "HSE06-D3(BJ) against r²SCAN+rVV10": {"on_each_member's_sign": {"agree": 2, "disagree": 0, "too_close_to_tell": 1}, "on_each_pair's_order": {"agree": 3, "disagree": 0}, "mean_difference": -0.167, "mean_absolute_difference_as_percent_of_the_mean_size": 76.9, "mean_absolute_difference_in_changes_between_members_as_percent_of_their_mean_size": 23.3}, "rev-vdW-DF2 against r²SCAN+rVV10": {"on_each_member's_sign": {"agree": 2, "disagree": 0, "too_close_to_tell": 1}, "on_each_pair's_order": {"agree": 2, "disagree": 0, "too_close_to_tell": 1}, "mean_difference": 0.0433, "mean_absolute_difference_as_percent_of_the_mean_size": 20.0, "mean_absolute_difference_in_changes_between_members_as_percent_of_their_mean_size": 16.7}, "RPBE against r²SCAN+rVV10": {"on_each_member's_sign": {"agree": 2, "disagree": 0, "too_close_to_tell": 1}, "on_each_pair's_order": {"agree": 3, "disagree": 0}, "mean_difference": 0.733, "mean_absolute_difference_as_percent_of_the_mean_size": 338.5, "mean_absolute_difference_in_changes_between_members_as_percent_of_their_mean_size": 70.0}, "ωB97M-V on a cluster against r²SCAN+rVV10": {"on_each_member's_sign": {"agree": 2, "disagree": 0, "too_close_to_tell": 1}, "on_each_pair's_order": {"agree": 2, "disagree": 0, "too_close_to_tell": 1}, "mean_difference": 0.0367, "mean_absolute_difference_as_percent_of_the_mean_size": 23.1, "mean_absolute_difference_in_changes_between_members_as_percent_of_their_mean_size": 30.0}}}, {"quantity": "the adsorption energy, in eV", "methods_and_checks": [{"for": ["B₂H₆(g) → BH₃* + BH₃(g)"], "about": "Plane-wave PAW DFT on slabs in the DFT code, with no zero-point terms. A learned potential proposed the structures, r²SCAN+rVV10 converged them, and any other method is a single point on those. This sort of step missed our check against measurements. Against 3 measured activation energies of hydrides' and HCl's sticking on Si(001) and Ge(001), with zero-point terms added and the lowest of our mechanisms for each, r²SCAN+rVV10 was off by 0.33 eV on average (98% of their mean size), and too low in each. On the same structures the error was 0.26 eV (77%) in HSE06-D3(BJ), 0.21 eV (62%) in rev-vdW-DF2, 0.19 eV (57%) in RPBE. An apparent activation energy of sticking is only a rough measure of the saddle's energy from the gas. RPBE has no dispersion term, so can put a state that dispersion binds, as it does a large adsorbed molecule, far too high. The methods' agreement is therefore also counted without it."}, {"for": ["Ge₂H₆(g) → GeH₃* + GeH₃*", "SiHCl₃(g) → SiHCl₂* + Cl*", "SiH₂Cl₂(g) → SiH₂Cl* + Cl*", "Si₂H₆(g) → SiH₃* + SiH₃*"], "about": "Plane-wave PAW DFT on slabs in the DFT code, with no zero-point terms. A learned potential proposed the structures, r²SCAN+rVV10 converged them, and any other method is a single point on those. This sort of step missed our check against measurements. Against 3 measured activation energies of hydrides' and HCl's sticking on Si(001) and Ge(001), with zero-point terms added and the lowest of our mechanisms for each, r²SCAN+rVV10 was off by 0.33 eV on average (98% of their mean size), and too low in each. On the same structures the error was 0.26 eV (77%) in HSE06-D3(BJ), 0.21 eV (62%) in rev-vdW-DF2, 0.19 eV (57%) in RPBE. An apparent activation energy of sticking is only a rough measure of the saddle's energy from the gas. RPBE has no dispersion term, so can put a state that dispersion binds, as it does a large adsorbed molecule, far too high. The methods' agreement is therefore also counted without it. A value “on a cluster” is a hybrid's on the slab, corrected to the named method on a cluster that is cut from it, and so isn't independent of that hybrid's."}], "members": [{"member": "B₂H₆(g) → BH₃* + BH₃(g)", "note": "Its own record lists a doubt. Its largest rise ends at a product far above its lowest.", "r²SCAN+rVV10": -0.24, "HSE06-D3(BJ)": -0.32, "rev-vdW-DF2": -0.23, "RPBE": 0.18}, {"member": "Ge₂H₆(g) → GeH₃* + GeH₃*", "r²SCAN+rVV10": -0.35, "HSE06-D3(BJ)": -0.52, "rev-vdW-DF2": -0.31, "RPBE": 0.25, "ωB97M-V on a cluster": -0.47}, {"member": "SiHCl₃(g) → SiHCl₂* + Cl*", "note": "Its own record lists a doubt.", "r²SCAN+rVV10": -0.37, "HSE06-D3(BJ)": -0.56, "rev-vdW-DF2": -0.35, "RPBE": 0.25, "ωB97M-V on a cluster": -0.52}, {"member": "SiH₂Cl₂(g) → SiH₂Cl* + Cl*", "r²SCAN+rVV10": -0.39, "HSE06-D3(BJ)": -0.57, "rev-vdW-DF2": -0.36, "RPBE": 0.25, "ωB97M-V on a cluster": -0.52}, {"member": "Si₂H₆(g) → SiH₃* + SiH₃*", "r²SCAN+rVV10": -0.36, "HSE06-D3(BJ)": -0.54, "rev-vdW-DF2": -0.33, "RPBE": 0.28, "ωB97M-V on a cluster": -0.47}], "agreement": {"margin": 0.03, "all methods but RPBE and ωB97M-V on a cluster": {"on_each_member's_sign": {"agree": 5, "disagree": 0}, "on_each_pair's_order": {"agree": 5, "disagree": 0, "too_close_to_tell": 5}}, "all methods": {"on_each_member's_sign": {"agree": 0, "disagree": 5}, "on_each_pair's_order": {"agree": 0, "disagree": 4, "too_close_to_tell": 6}}, "HSE06-D3(BJ) against r²SCAN+rVV10": {"on_each_member's_sign": {"agree": 5, "disagree": 0}, "on_each_pair's_order": {"agree": 5, "disagree": 0, "too_close_to_tell": 5}, "mean_difference": -0.16, "mean_absolute_difference_as_percent_of_the_mean_size": 46.8, "mean_absolute_difference_in_changes_between_members_as_percent_of_their_mean_size": 71.9}, "rev-vdW-DF2 against r²SCAN+rVV10": {"on_each_member's_sign": {"agree": 5, "disagree": 0}, "on_each_pair's_order": {"agree": 5, "disagree": 0, "too_close_to_tell": 5}, "mean_difference": 0.026, "mean_absolute_difference_as_percent_of_the_mean_size": 7.6, "mean_absolute_difference_in_changes_between_members_as_percent_of_their_mean_size": 21.9}, "RPBE against r²SCAN+rVV10": {"on_each_member's_sign": {"agree": 0, "disagree": 5}, "on_each_pair's_order": {"agree": 0, "disagree": 4, "too_close_to_tell": 6}, "mean_difference": 0.584, "mean_absolute_difference_as_percent_of_the_mean_size": 170.8, "mean_absolute_difference_in_changes_between_members_as_percent_of_their_mean_size": 150.0}, "ωB97M-V on a cluster against r²SCAN+rVV10": {"on_each_member's_sign": {"agree": 4, "disagree": 0}, "on_each_pair's_order": {"agree": 1, "disagree": 0, "too_close_to_tell": 5}, "mean_difference": -0.128, "mean_absolute_difference_as_percent_of_the_mean_size": 34.7, "mean_absolute_difference_in_changes_between_members_as_percent_of_their_mean_size": null}}}, {"quantity": "the reaction energy, in eV"}]}